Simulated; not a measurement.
{"formula": "Zr2AuZn2", "space_group": "C2/m", "property": "relaxed structure and formation energy", "method": {"name": "r²SCAN", "program": "our DFT code", "known_error": "On alloys and other crystals with few anions or none in our tests, it missed measured formation enthalpies by 0.05 eV per atom and volumes by 1.5% on average. Its competing phases and elements may have used any of our builds. Put on one zero, their energies agreed within 0.13 meV per atom in nine of ten, but about one magnetic run in fifty ended in another state."}, "notes": ["The values with spin–orbit coupling rest on a further run, with no atom moved. All the others leave it out. In our tests on six compounds, our DFT code and VASP differed by 0.01 eV per atom on average in the coupling's effect on the formation energy.", "The hull is built from a list of measured and predicted phases of these elements, in the same method. Most of those were relaxed by a learned potential and then loosely by DFT, which in a few left the potential's cell as it was.", "In our tests the cohesive energies of 22 transition metals missed by 0.4 eV per atom on average, and a compound carries its elements' errors in proportion.", "The states at the Fermi level are averaged over about 0.1 eV.", "A label such as Zr1 counts that element's sites, in the structure's order.", "The formation energy is relative to ω-Zr (lower in r²SCAN than its usual form), fcc Au and hcp Zn.", "Our list of phases has no other structure of this formula, so none was compared."], "structure": {"cell": {"a": 10.119, "b": 4.408, "c": 8.896, "beta": 112.39}, "sites": [["Zr", "4i", 0.0225, 0, 0.3312], ["Zr", "4i", 0.1736, 0, 0.0835], ["Au", "4i", 0.2679, 0, 0.6743], ["Zn", "4i", 0.3684, 0, 0.4279], ["Zn", "4i", 0.4693, 0, 0.1229]], "relaxed_in": "r²SCAN", "before_relaxation": {"source": "a calculated one from the Alexandria database", "space_group": "C2/m", "cell": {"a": 10.116, "b": 4.532, "c": 8.617, "beta": 109.78}, "sites": [["Zr", "4i", 0.0366, 0, 0.3404], ["Zr", "4i", 0.1705, 0, 0.0764], ["Au", "4i", 0.2631, 0, 0.6886], ["Zn", "4i", 0.3688, 0, 0.4213], ["Zn", "4i", 0.4686, 0, 0.129]]}}, "values": {"formation_energy_eV_per_atom": -0.371, "energy_above_hull_meV_per_atom": 93, "cohesive_energy_eV_per_atom": 3.92, "band_gap_eV": 0.0, "states_at_fermi_level_per_eV_per_atom": 0.75, "unenhanced_sommerfeld_coefficient_mJ_per_K2_per_mol_of_atoms": 1.78, "density_g_per_cm3": 9.24, "volume_Å3_per_atom": 18.35, "magnetic_order": "none", "formation_energy_with_spin_orbit_eV_per_atom": -0.389, "band_gap_with_spin_orbit_eV": 0.0, "states_at_fermi_level_with_spin_orbit_per_eV_per_atom": 0.75, "dimensions_of_bonding": 3, "is_polar": false, "nearest_neighbours_Å": {"Zn–Zn": 2.48, "Au–Zn": 2.58, "Zr–Zn": 2.8}, "neighbours": {"Zr1": "7 Zn at 2.80 to 3.27 Å, 4 Au (1 at 2.92, 2 at 3.07 and 1 at 3.12 Å) and 3 Zr (1 at 3.12, 1 at 3.20 and 1 at 3.46 Å)", "Zr2": "6 Zn (3 at 2.88, 1 at 2.94 and 2 at 3.13 Å), 2 Au at 2.98 Å and 5 Zr at 3.12 to 3.46 Å", "Au": "4 Zn (3 at 2.58 and 1 at 2.75 Å) and 6 Zr at 2.92 to 3.12 Å", "Zn1": "1 Zn at 2.48 Å, 3 Au (2 at 2.58 and 1 at 2.75 Å) and 6 Zr at 2.94 to 3.27 Å [1 more Zn at 3.24 Å]", "Zn2": "1 Zn at 2.49 Å, 1 Au at 2.58 Å and 7 Zr (2 at 2.80, 3 at 2.88 and 2 at 3.13 Å)"}, "shortest_distances_of_other_pairs_Å": {"Au–Au": 3.71}, "lowest_mixture_of_other_formulas": [{"formula": "ZrZn2", "space_group": "Fd-3m", "share_of_atoms": 0.6, "formation_energy_eV_per_atom": -0.374, "structure_is_from": "the Materials Project"}, {"formula": "ZrAu", "space_group": "P4/nmm", "share_of_atoms": 0.4, "formation_energy_eV_per_atom": -0.599, "structure_is_by_analogy": true}], "energy_above_that_mixture_meV_per_atom": 93}, "notes_on_the_results": {"notes": ["DFT reaches this structure both by itself and after a learned potential has taken the relaxation's first steps. No distortion of lower symmetry was looked for, except any that an order of spins or orbitals brings, so the crystal may be unstable against one.", "No lower state came from starting with parallel or opposed spins."]}, "run_times": {"relaxation_and_ground_state": ["The learned potential PET-MAD, first guess at the structure, which DFT may not use (10 atoms): 12 s on 4 vCPUs (AMD EPYC).", "Our DFT code, r²SCAN single point, 6 runs (10 atoms): from 18 s (192 k-points, light settings) to 61 s (64 k-points, spin-polarised) on 4 vCPUs (Intel Xeon), summing to 3.0 min.", "Our DFT code, r²SCAN single point, 9 runs: from 11 s (10 atoms, 192 k-points, spin-polarised, light settings) to 78 s (20 atoms, 120 k-points, spin-polarised, light settings) on 16 vCPUs, summing to 5.1 min.", "Our DFT code, r²SCAN relaxation, 3 runs (10 atoms): from 11 s (240 k-points, 2 steps) to 58 s (240 k-points, 13 steps) on 16 vCPUs (Intel Xeon), summing to 82 s.", "Our DFT code, r²SCAN single point with band energies (10 atoms, 240 k-points, bands at 346 k-points): 29 s on 16 vCPUs (Intel Xeon).", "Our DFT code, r²SCAN single point with density of states (10 atoms, 98 k-points, 784-point k-mesh for the density of states): 17 s on 16 vCPUs (Intel Xeon).", "Our DFT code, r²SCAN+SOC single point with density of states (10 atoms, 98 k-points, 784-point k-mesh for the density of states): 34 s on 16 vCPUs (Intel Xeon).", "Together these used 2.3 vCPU-hours."]}}